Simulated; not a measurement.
{"material": "amorphous Si₃₃Se₅₇Te₁₀", "family": "infrared chalcogenide glasses", "design": {"base": "Se", "second": "Si", "second_percent": 33, "third": "Te", "third_percent": 10, "fourth": null, "fourth_percent": 0}, "nominal_atomic_percent": {"Se": 57.0, "Si": 33.0, "Te": 10.0}, "method": "One cell of this glass, which learned potentials quenched from the melt and DFT then relaxed. One cell's values scatter about the glass's. The melts were cooled under a load, which was chosen to bring six trial glasses near their measured densities. So fast a quench leaves more disorder than a real glass has, and the composition may really crystallise or unmix. VASP then calculated the cells in r²SCAN+rVV10 at one k-point, without spin. A cell counts as relaxed if no force is over 0.15 eV/Å. A learned potential proposes how the ions follow a strain or a field, and directions in which it slides are pinned. That can leave one cell's modulus a fifth too high. The moduli are Voigt's averages, an upper bound. Neighbours are counted within 0.4 Å of the sum of their covalent radii but not across four-membered rings, and their means are over the atoms. The mean bond length averages each kind of bond's median. The formation energy is from the elements' crystals and molecules, whose runs had their own cutoff and k-meshes, with no correction. The electrons' responses are plain r²SCAN's. The spectrum is of independent electrons on a finer mesh, with the empty bands raised by HSE06's shift. Tauc's line is fitted where α is 100,000 to 400,000 per cm. The index is at 1550 nm, from that spectrum alone. The index leaves out the defects' absorption, below the Tauc gap or under 0.25 eV in r²SCAN. A nearly gapless cell's index can be a fifth from the others'.", "check_against_measurements": {"summary": "Against measurements on chalcogenide films and glasses, this method's mean error, and its root-mean-square error in a change, were: density 3% low and 4% (32 cases, and 1 with no value); Young's modulus 14% low and 20% (32 cases); index 7% high and 11% (18 cases); dielectric constant κ 4% high and 24% (8 cases, and 2 with no value); Tauc gap 22% low and 29% (27 cases). Over amorphous materials of all sorts, they were 1% high and 2% for 50 bond lengths, and 1% high and 13% for 53 coordination numbers. Between like materials the Tauc gap did no better than predicting no change. There were too few cases to judge dielectric constant κ. No formation energy or thermal conductivity was compared.", "properties": {"density": {"bar": "met", "least_change_taken_as_resolved": "10%"}, "Young's modulus": {"bar": "missed, with an error in a change of 20%, against a bar of 13% and 44% for predicting no change", "least_change_taken_as_resolved": "22%"}, "refractive index": {"bar": "missed, with an error in a change of 11%, against a bar of 3.5% and 22% for predicting no change", "least_change_taken_as_resolved": "13%"}, "mean bond length": {"bar": "missed, with an error in a change of 2.7% among films, against a bar of 2% and 22% for predicting no change", "least_change_taken_as_resolved": "4%"}, "mean coordination number": {"bar": "missed, with an error in a change of 13% (15% among films), against a bar of 10% and 69% for predicting no change", "least_change_taken_as_resolved": "17%"}}, "failed": {"Tauc gap, between like materials": "an error in a change of 29%, against a bar of 9% and 24% for predicting no change"}}, "atoms_in_the_cell": {"Se": 57, "Si": 33, "Te": 10}, "density_g_per_cm3": 3.34, "youngs_modulus_gpa": 12.434, "mean_coordination": 2.66, "mean_bond_length_angstrom": 2.328, "formation_energy_ev_per_atom": -0.321, "bulk_modulus_gpa": 11.658, "shear_modulus_gpa": 4.702, "failures": [], "structure_from_the_learned_potential": {"cubic_cell_side_angstrom": 14.824, "positions_angstrom": {"Se": [[10.476, 7.833, 11.228], [4.398, 1.671, 4.818], [4.336, 13.975, 10.267], [0.977, 9.397, 7.433], [2.58, 0.355, 7.65], [13.576, 6.351, 7.555], [10.842, 14.404, 1.352], [14.736, 13.489, 0.81], [8.557, 10.652, 6.975], [12.22, 5.856, 1.705], [10.823, 13.743, 7.834], [5.428, 1.452, 1.144], [0.388, 13.011, 11.913], [11.914, 12.065, 13.341], [6.466, 2.322, 10.905], [8.53, 5.684, 1.58], [3.998, 13.197, 2.571], [13.971, 7.893, 4.448], [14.031, 0.465, 9.433], [12.388, 10.353, 6.917], [11.83, 8.533, 14.334], [7.462, 6.922, 9.749], [7.781, 12.917, 14.607], [4.917, 5.543, 11.242], [2.509, 10.316, 10.822], [5.503, 4.702, 0.032], [13.687, 4.089, 10.439], [1.66, 6.579, 10.144], [10.209, 3.405, 3.846], [6.518, 0.926, 7.573], [8.672, 4.841, 12.712], [10.681, 3.131, 0.057], [13.317, 2.112, 2.071], [3.163, 7.556, 13.552], [6.857, 10.888, 3.34], [9.803, 10.764, 1.334], [14.457, 4.397, 4.385], [13.809, 13.711, 6.008], [0.54, 9.905, 14.057], [2.333, 6.203, 5.922], [13.632, 9.466, 11.039], [0.832, 3.497, 7.598], [4.37, 3.853, 8.078], [14.241, 6.321, 13.083], [2.595, 2.506, 10.808], [7.306, 7.947, 13.518], [5.357, 7.579, 1.928], [10.513, 12.542, 4.454], [6.845, 7.627, 5.053], [12.875, 0.777, 13.149], [10.211, 7.346, 7.332], [2.182, 4.164, 13.788], [10.343, 8.754, 4.171], [12.206, 2.36, 7.111], [8.445, 1.288, 13.411], [9.162, 10.377, 9.255], [6.485, 4.211, 3.998]], "Si": [[11.99, 1.272, 0.379], [10.373, 9.398, 6.342], [1.379, 6.266, 14.237], [0.514, 10.704, 11.905], [5.551, 9.027, 3.742], [4.616, 3.483, 10.339], [6.753, 6.317, 3.182], [7.388, 5.816, 14.299], [5.734, 12.792, 4.0], [3.99, 5.454, 13.31], [0.066, 6.245, 5.672], [14.105, 6.147, 2.942], [8.466, 6.92, 11.792], [2.216, 8.691, 9.214], [13.766, 8.553, 13.151], [4.061, 0.637, 2.791], [11.841, 10.661, 0.312], [9.337, 8.126, 9.272], [6.222, 0.33, 9.754], [11.662, 3.671, 2.046], [4.614, 0.172, 6.55], [2.687, 2.434, 8.557], [8.784, 0.038, 0.454], [13.68, 13.473, 13.615], [12.706, 0.145, 7.559], [11.059, 10.703, 3.233], [11.891, 12.465, 6.256], [7.29, 14.212, 12.793], [13.767, 2.581, 8.738], [0.137, 5.375, 9.015], [7.504, 1.171, 2.046], [2.769, 8.422, 6.379], [8.226, 3.43, 2.693]], "Te": [[1.303, 7.034, 1.767], [3.188, 9.711, 4.265], [7.605, 14.537, 4.134], [1.881, 1.706, 2.303], [4.508, 8.497, 8.181], [8.18, 13.776, 10.486], [4.781, 14.022, 12.785], [4.773, 12.527, 6.32], [1.689, 0.366, 14.767], [13.392, 10.838, 2.287]]}}, "structure_relaxed_by_dft": {"cubic_cell_side_angstrom": 14.938, "positions_angstrom": {"Se": [[10.123, 8.819, 11.438], [4.738, 1.601, 4.859], [4.44, 14.155, 10.425], [0.897, 9.297, 7.58], [2.693, 0.362, 7.673], [13.685, 6.239, 7.604], [10.94, 14.551, 1.23], [0.015, 13.489, 0.81], [8.521, 10.821, 6.658], [12.344, 5.819, 1.624], [10.931, 13.901, 7.791], [5.491, 1.308, 1.204], [0.431, 12.945, 11.988], [12.104, 12.082, 13.486], [6.591, 2.412, 10.978], [8.581, 6.784, 1.712], [3.812, 13.3, 2.721], [14.024, 7.846, 4.477], [14.208, 0.391, 9.479], [12.429, 10.512, 7.028], [11.941, 8.508, 14.404], [7.605, 6.964, 9.922], [7.869, 13.036, 14.709], [4.961, 5.609, 11.343], [2.522, 10.262, 10.892], [5.853, 4.801, 0.022], [13.879, 4.03, 10.497], [1.62, 6.547, 10.288], [10.268, 3.223, 3.576], [6.646, 0.8, 7.661], [9.103, 5.562, 13.17], [10.956, 3.144, 14.726], [13.486, 2.107, 1.915], [3.225, 7.553, 13.722], [6.535, 10.816, 3.134], [9.963, 10.796, 1.337], [14.514, 4.361, 4.375], [13.99, 13.785, 6.068], [0.585, 9.845, 14.183], [2.279, 6.163, 5.954], [13.789, 9.383, 11.168], [0.934, 3.468, 7.682], [4.506, 3.831, 8.165], [14.445, 6.236, 13.232], [2.696, 2.522, 10.902], [6.903, 8.249, 13.524], [5.022, 7.477, 2.03], [10.772, 12.668, 4.363], [6.651, 7.667, 5.065], [13.145, 0.651, 13.182], [10.263, 7.655, 7.613], [2.435, 4.145, 13.99], [10.428, 8.848, 4.257], [12.43, 2.328, 7.153], [8.365, 1.421, 13.689], [8.581, 10.719, 9.018], [6.738, 4.275, 3.82]], "Si": [[12.148, 1.259, 0.239], [10.419, 9.577, 6.406], [1.487, 6.206, 14.387], [0.546, 10.645, 12.026], [5.311, 8.961, 3.731], [4.714, 3.544, 10.448], [6.759, 6.415, 3.116], [7.538, 6.344, 14.654], [5.611, 12.722, 4.001], [4.223, 5.5, 13.512], [0.011, 6.186, 5.683], [14.145, 6.113, 2.924], [8.415, 7.399, 12.022], [2.198, 8.613, 9.324], [13.924, 8.472, 13.289], [4.103, 0.618, 2.867], [11.994, 10.638, 0.3], [9.148, 8.55, 9.385], [6.311, 0.386, 9.884], [11.734, 3.605, 1.912], [4.743, 0.103, 6.6], [2.823, 2.415, 8.647], [8.773, 0.071, 0.564], [13.891, 13.478, 13.733], [12.873, 0.112, 7.6], [11.21, 10.732, 3.238], [12.031, 12.602, 6.246], [7.326, 14.441, 13.005], [13.975, 2.516, 8.795], [0.191, 5.322, 9.061], [7.544, 1.108, 2.273], [2.671, 8.378, 6.446], [8.27, 3.372, 2.24]], "Te": [[1.263, 7.001, 1.799], [3.016, 9.79, 4.424], [7.633, 14.196, 4.065], [1.901, 1.712, 2.425], [4.459, 8.406, 8.214], [8.265, 13.984, 10.706], [4.781, 14.435, 12.959], [4.727, 12.543, 6.382], [1.691, 0.42, 0.046], [13.553, 10.728, 2.268]]}}, "run_times": ["melt and quench on a learned NEP in LAMMPS, and an anneal on PET-MAD-S 1.6, 6 runs (100 atoms): 914 to 1,064 s each on 4 vCPUs (AMD EPYC).", "r²SCAN+rVV10 relaxation in VASP, 6 runs (100 atoms): 555 to 4,322 s each on 16 vCPUs (AMD EPYC, Intel Xeon).", "r²SCAN response to a field in VASP, 4 runs (100 atoms): 977 to 2,390 s each on 16 vCPUs (AMD EPYC, Intel Xeon).", "r²SCAN+rVV10 force constants in VASP, 4 runs (100 atoms): 809 to 1,067 s each on 16 vCPUs (AMD EPYC, Intel Xeon).", "r²SCAN+rVV10 elastic constants in VASP, 6 runs (100 atoms): 781 to 2,957 s each on 16 vCPUs (AMD EPYC, Intel Xeon).", "HSE06 levels in VASP, 4 runs (100 atoms): 199 to 260 s each on 16 vCPUs (AMD EPYC).", "r²SCAN optical spectrum in VASP, 4 runs (100 atoms): 699 to 970 s each on 16 vCPUs (AMD EPYC)."]}